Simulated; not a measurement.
{"series": "Ions by the loss of H from GaH₃₋ₙBrₙ, in the gas", "what_changes": "the number of H ligands that Br replaces, n", "about": "These values are gathered from the members' own records, and the series may have further members that aren't given here. A pair of members is compared in the methods that have both. The methods disagree on it if two put it in opposite orders, each by more than any stated margin, and it's otherwise too close to tell if one is within that margin. Signs are counted likewise. A percentage is null where the mean size is within the margin. Agreement between methods doesn't show that they're right.", "quantities": [{"quantity": "the threshold at 0 K of dissociative attachment, with the electron on what is lost, in eV", "methods_and_checks": ["A threshold is the least energy that an electron has to bring for the parts at rest, with no barrier or resonance calculated, and a negative one means that the step gives out energy. Single points in PySCF, in a triple-zeta basis with diffuse functions (quadruple zeta for CCSD(T)), on ωB97X-D3(BJ) structures, with a shared spin–orbit shift and, unless the value is vertical, zero-point energy. A member may never have been made. Each ion has the lowest form that any start reached. Other isomers weren't searched for, and may lie lower. Thresholds of attachment aren't checked against measurements."], "members": [{"member": "e⁻ + GaH3 → GaH2 + H⁻", "ωB97M-V": 2.64, "PBE0-D3(BJ)": 2.69, "r²SCAN-D4": 2.63, "B2GP-PLYP-D3(BJ)": 2.85, "CCSD(T)": 2.72}, {"member": "e⁻ + GaH2Br → GaHBr + H⁻", "ωB97M-V": 2.51, "PBE0-D3(BJ)": 2.56, "r²SCAN-D4": 2.49, "B2GP-PLYP-D3(BJ)": 2.7, "CCSD(T)": 2.6}, {"member": "e⁻ + GaHBr2 → GaBr2 + H⁻", "ωB97M-V": 2.4, "PBE0-D3(BJ)": 2.44, "r²SCAN-D4": 2.38, "B2GP-PLYP-D3(BJ)": 2.58, "CCSD(T)": 2.5}], "agreement": {"margin": 0.05, "all methods": {"on_each_member's_sign": {"agree": 3, "disagree": 0}, "on_each_pair's_order": {"agree": 3, "disagree": 0}}, "PBE0-D3(BJ) against ωB97M-V": {"on_each_member's_sign": {"agree": 3, "disagree": 0}, "on_each_pair's_order": {"agree": 3, "disagree": 0}, "mean_difference": 0.0467, "mean_absolute_difference_as_percent_of_the_mean_size": 1.9, "mean_absolute_difference_in_changes_between_members_as_percent_of_their_mean_size": 4.2}, "r²SCAN-D4 against ωB97M-V": {"on_each_member's_sign": {"agree": 3, "disagree": 0}, "on_each_pair's_order": {"agree": 3, "disagree": 0}, "mean_difference": -0.0167, "mean_absolute_difference_as_percent_of_the_mean_size": 0.7, "mean_absolute_difference_in_changes_between_members_as_percent_of_their_mean_size": 4.2}, "B2GP-PLYP-D3(BJ) against ωB97M-V": {"on_each_member's_sign": {"agree": 3, "disagree": 0}, "on_each_pair's_order": {"agree": 3, "disagree": 0}, "mean_difference": 0.193, "mean_absolute_difference_as_percent_of_the_mean_size": 7.7, "mean_absolute_difference_in_changes_between_members_as_percent_of_their_mean_size": 12.5}, "CCSD(T) against ωB97M-V": {"on_each_member's_sign": {"agree": 3, "disagree": 0}, "on_each_pair's_order": {"agree": 3, "disagree": 0}, "mean_difference": 0.09, "mean_absolute_difference_as_percent_of_the_mean_size": 3.6, "mean_absolute_difference_in_changes_between_members_as_percent_of_their_mean_size": 8.3}}}, {"quantity": "the threshold at 0 K of dissociative ionisation, in eV", "methods_and_checks": ["A threshold is the least energy that an electron has to bring for the parts at rest, with no barrier or resonance calculated, and a negative one means that the step gives out energy. Single points in PySCF, in a triple-zeta basis with diffuse functions (quadruple zeta for CCSD(T)), on ωB97X-D3(BJ) structures, with a shared spin–orbit shift and, unless the value is vertical, zero-point energy. A member may never have been made. Each ion has the lowest form that any start reached. Other isomers weren't searched for, and may lie lower. The check that follows covers only the members that are marked as within it. On 16 measured thresholds of dissociative ionisation (of halomethanes, three hydrides and three carbonyls), ωB97M-V is off by a mean of 0.25 eV (2.1%), which passes the limit of 3% that was set beforehand, as do its trends."], "members": [{"member": "e⁻ + GaH3 → GaH2⁺ + H + 2 e⁻", "ωB97M-V": 10.36, "PBE0-D3(BJ)": 10.32, "r²SCAN-D4": 10.47, "B2GP-PLYP-D3(BJ)": 10.31, "CCSD(T)": 10.44}, {"member": "e⁻ + GaH2Br → GaHBr⁺ + H + 2 e⁻", "ωB97M-V": 10.65, "PBE0-D3(BJ)": 10.57, "r²SCAN-D4": 10.69, "B2GP-PLYP-D3(BJ)": 10.56, "CCSD(T)": 10.71}, {"member": "e⁻ + GaHBr2 → GaBr2⁺ + H + 2 e⁻", "ωB97M-V": 10.99, "PBE0-D3(BJ)": 10.88, "r²SCAN-D4": 11.01, "B2GP-PLYP-D3(BJ)": 10.87, "CCSD(T)": 11.02}], "agreement": {"margin": 0.05, "all methods": {"on_each_member's_sign": {"agree": 3, "disagree": 0}, "on_each_pair's_order": {"agree": 3, "disagree": 0}}, "PBE0-D3(BJ) against ωB97M-V": {"on_each_member's_sign": {"agree": 3, "disagree": 0}, "on_each_pair's_order": {"agree": 3, "disagree": 0}, "mean_difference": -0.0767, "mean_absolute_difference_as_percent_of_the_mean_size": 0.7, "mean_absolute_difference_in_changes_between_members_as_percent_of_their_mean_size": 11.1}, "r²SCAN-D4 against ωB97M-V": {"on_each_member's_sign": {"agree": 3, "disagree": 0}, "on_each_pair's_order": {"agree": 3, "disagree": 0}, "mean_difference": 0.0567, "mean_absolute_difference_as_percent_of_the_mean_size": 0.5, "mean_absolute_difference_in_changes_between_members_as_percent_of_their_mean_size": 14.3}, "B2GP-PLYP-D3(BJ) against ωB97M-V": {"on_each_member's_sign": {"agree": 3, "disagree": 0}, "on_each_pair's_order": {"agree": 3, "disagree": 0}, "mean_difference": -0.0867, "mean_absolute_difference_as_percent_of_the_mean_size": 0.8, "mean_absolute_difference_in_changes_between_members_as_percent_of_their_mean_size": 11.1}, "CCSD(T) against ωB97M-V": {"on_each_member's_sign": {"agree": 3, "disagree": 0}, "on_each_pair's_order": {"agree": 3, "disagree": 0}, "mean_difference": 0.0567, "mean_absolute_difference_as_percent_of_the_mean_size": 0.5, "mean_absolute_difference_in_changes_between_members_as_percent_of_their_mean_size": 7.9}}}, {"quantity": "the threshold at 0 K of dissociative attachment, with the electron on what remains, in eV", "methods_and_checks": ["A threshold is the least energy that an electron has to bring for the parts at rest, with no barrier or resonance calculated, and a negative one means that the step gives out energy. Single points in PySCF, in a triple-zeta basis with diffuse functions (quadruple zeta for CCSD(T)), on ωB97X-D3(BJ) structures, with a shared spin–orbit shift and, unless the value is vertical, zero-point energy. A member may never have been made. Each ion has the lowest form that any start reached. Other isomers weren't searched for, and may lie lower. Thresholds of attachment aren't checked against measurements."], "members": [{"member": "e⁻ + GaH3 → GaH2⁻ + H", "ωB97M-V": 2.22, "PBE0-D3(BJ)": 2.16, "r²SCAN-D4": 2.21, "B2GP-PLYP-D3(BJ)": 2.28, "CCSD(T)": 2.25}, {"member": "e⁻ + GaH2Br → GaHBr⁻ + H", "ωB97M-V": 1.19, "PBE0-D3(BJ)": 1.16, "r²SCAN-D4": 1.23, "B2GP-PLYP-D3(BJ)": 1.23, "CCSD(T)": 1.23}, {"member": "e⁻ + GaHBr2 → GaBr2⁻ + H", "ωB97M-V": 0.0, "PBE0-D3(BJ)": -0.01, "r²SCAN-D4": 0.07, "B2GP-PLYP-D3(BJ)": 0.01, "CCSD(T)": 0.06}], "agreement": {"margin": 0.05, "all methods": {"on_each_member's_sign": {"agree": 2, "disagree": 0, "too_close_to_tell": 1}, "on_each_pair's_order": {"agree": 3, "disagree": 0}}, "PBE0-D3(BJ) against ωB97M-V": {"on_each_member's_sign": {"agree": 2, "disagree": 0, "too_close_to_tell": 1}, "on_each_pair's_order": {"agree": 3, "disagree": 0}, "mean_difference": -0.0333, "mean_absolute_difference_as_percent_of_the_mean_size": 2.9, "mean_absolute_difference_in_changes_between_members_as_percent_of_their_mean_size": 2.3}, "r²SCAN-D4 against ωB97M-V": {"on_each_member's_sign": {"agree": 2, "disagree": 0, "too_close_to_tell": 1}, "on_each_pair's_order": {"agree": 3, "disagree": 0}, "mean_difference": 0.0333, "mean_absolute_difference_as_percent_of_the_mean_size": 3.5, "mean_absolute_difference_in_changes_between_members_as_percent_of_their_mean_size": 3.6}, "B2GP-PLYP-D3(BJ) against ωB97M-V": {"on_each_member's_sign": {"agree": 2, "disagree": 0, "too_close_to_tell": 1}, "on_each_pair's_order": {"agree": 3, "disagree": 0}, "mean_difference": 0.0367, "mean_absolute_difference_as_percent_of_the_mean_size": 3.2, "mean_absolute_difference_in_changes_between_members_as_percent_of_their_mean_size": 2.3}, "CCSD(T) against ωB97M-V": {"on_each_member's_sign": {"agree": 2, "disagree": 0, "too_close_to_tell": 1}, "on_each_pair's_order": {"agree": 3, "disagree": 0}, "mean_difference": 0.0433, "mean_absolute_difference_as_percent_of_the_mean_size": 3.8, "mean_absolute_difference_in_changes_between_members_as_percent_of_their_mean_size": 1.4}}}]}